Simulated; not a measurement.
{"formula": "Sr3CdPtO6", "space_group": "R-3c", "property": "refractive index and optical absorption", "method": {"name": "r²SCAN by independent particles, moved to HSE06's gap, without excitons, local fields, phonons or spin–orbit coupling", "program": "dft", "known_error": "In our tests on 54 crystals with direct gaps over 1.2 eV, it missed the refractive index measured below the gap by 3% on average, while Abbe numbers were about a quarter too high, and absorption near the edge was often only half the measured."}, "notes": ["If p, d or f levels of Pt form a band edge, spin–orbit coupling mixes them, which can brighten a weak or forbidden transition, though not one that parity forbids.", "If this gap lies between the filled and the empty d levels of Pt, excitations within that shell can absorb light far below it.", "The onsets share the error of HSE06's gap. We have no test on such crystals, and in our tests on nine compounds of Pd, Pt or Ir without moments, none an oxide, fluoride or chloride, HSE06 missed the measured gap by 0.3 eV on average, either way.", "The remaining notes are on the crystal's structure and ground state.", "In our tests on compounds of Rh, Ir, Pd, Pt or Au with oxygen or a halogen, the gap in r²SCAN was typically 30 to 50% narrower than HSE06's, which may itself be too wide."], "caution": "Some of these results are doubtful; see the notes after them.", "values": {"refractive_index_at_long_wavelengths": 2.08, "electronic_permittivity": 4.34, "refractive_index_at_589_nm": 2.14, "refractive_index_at_589_nm_by_polarisation": {"across c": 2.1, "along c": 2.21}, "birefringence_at_long_wavelengths": 0.097, "birefringence_at_589_nm": 0.11, "abbe_number": 26, "onset_of_direct_absorption_at_1_per_μm_eV": 4.09, "onset_above_band_gap_eV": 0.34, "onset_of_direct_absorption_at_10_per_μm_eV": 4.64, "direct_absorption_at_589_nm_per_μm": 0, "efficiency_of_an_ideal_solar_cell_0.5_μm_thick_by_direct_absorption_percent": 0.0}, "structure": {"cell": {"a": 9.637, "c": 11.674}, "sites": [["Sr", "18e", 0.3636, 0, 0.25], ["Cd", "6a", 0, 0, 0.25], ["Pt", "6b", 0, 0, 0], ["O", "36f", 0.0222, 0.1787, 0.3942]], "relaxed_in": "r²SCAN", "starting_structure": "a measured one from the Crystallography Open Database"}, "ground_state": {"method": "r²SCAN", "program": "dft", "energy_above_hull_meV_per_atom": 0, "magnetic_order": "none"}, "notes_on_the_results": {"notes": ["Every transition is moved up by 1.08 eV, which makes the least direct gap 3.95 eV, as in HSE06. The band gap in HSE06 is 3.74 eV, and without phonons nothing is absorbed between the two.", "The transition across r²SCAN's least direct gap, at Γ, is forbidden or nearly so: its Kane energy 2|p|²/m is under 0.01 eV. The first transition at that point whose mean Kane energy is 1 eV or more lies 1.07 eV higher.", "Up to 11 eV, the mean ε₂, smoothed, has peaks of 1.1 at 4.7 eV, 6.3 at 5.7 eV, 8.5 at 7.3 eV and 3.6 at 9.1 eV.", "Spin–orbit coupling, which is left out, narrows the least direct gap by 0.23 eV, and may move the onsets by as much."]}, "run_times": {"this_property": ["HSE06 single point with band energies (22 atoms, 32 k-points, bands at 1 k-point): 39 s on 16 vCPUs (AMD EPYC).", "r²SCAN single point with independent-particle optics, 2 runs (22 atoms, 54 k-points): 23 s (1 k-point for the optics, 75 empty bands) and 17 min (107 empty bands) on 4 vCPUs (AMD EPYC).", "Together these used 80 vCPU-minutes."]}}